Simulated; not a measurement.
{"step": "SiH3N(C(CH3)(NCH3))(CH3)* → Me-amd* + SiH3*", "abbreviations": {"Me-amd": "N,N'-dimethylacetamidinate, C4H9N2"}, "face": "Ru(10-11)", "about": "Part of a network of reactions for the thermal atomic layer deposition of Ru on itself. The slab was cut from the crystal at rev-vdW-DF2's lattice (a = 2.711, c = 4.276 Å), and is 6.5 Å thick, with its lowest 50% of atoms held. In rev-vdW-DF2 its surface energy is 10% above that of the lowest face that was tried, (0001). In rev-vdW-DF2's tests of this slab with Cl, CO and an adatom, a finer k-mesh than the energies' moved an energy of adsorption by up to 0.02 eV (1.0%), a wider cell (where the site was the same) by 0.008 eV (0.4%), and more held layers by 0.09 eV (4.8%), where the percentages are of those energies' mean size.", "method": "Plane-wave PAW DFT in our DFT code. rev-vdW-DF2 made the structures and vibrations, from starts that learned potentials proposed, and r²SCAN+rVV10, optB88-vdW and RPBE are single points on those structures. optB88-vdW is close kin to rev-vdW-DF2, so their agreement shows little, and RPBE has no dispersion, so it binds large fragments too weakly. A star marks what is adsorbed. Each fragment is alone in its cell on a clean face, where a film that grows is crowded and rough. Energies are electronic, with no zero-point energy unless they say so. The slab is Ru56, with its lowest 28 atoms held, in a cell of 0.93 nm² by 27.5 Å, with a dipole correction. Its k-mesh is 2×2 shifted for structures and 3×3 for energies, which are extrapolated from a Gaussian smearing of 0.2 eV. Each energy had a search for lower electronic states. rev-vdW-DF2's also tested for a magnet, and the other methods have spin only where it found one. Wavenumbers are with the slab held still, so by the reduced mass the stretch of a bond to one of its atoms is too low, by up to about half where that atom is much the lighter. Reactants and products are each at their lowest found, and apart, from runs that aren't among those timed here. For a metal complex that any cycle doses, a whole silane, H2, O2, O3 and N2O, that is only among the forms in which it lands from the gas. Free molecules and solids were relaxed in rev-vdW-DF2 too, in cells and meshes of their own, and each method has one cutoff for them and the slab. Atoms count as bonded within 1.22 times the sum of their covalent radii plus 0.1 Å, and hollows of different stacking aren't told apart.", "search": "The learned potential PET-MAD began 36 scans and 80 guesses with the bonds half made, and refined the lowest. Another learned potential climbed from 32 copies of the lowest tops. DFT tried 2 of the lowest paths, and a lower one may exist. Moves between sites and conformers are taken to be faster than the step. One calculator jumped between all these structures, which is the likely cause of any warning on its trajectory's energy.", "known_errors": ["Against 15 barriers of small molecules on Ru, Rh, Ir and NiAl, derived from measurements (three are those of functionals that match molecular beams, one of them RPBE), the mean absolute error was 0.41 eV (46% of the mean size) in rev-vdW-DF2, 0.50 (55%) in r²SCAN+rVV10, 0.35 (39%) in optB88-vdW and 0.16 (18%) in RPBE. On average rev-vdW-DF2 put the 7 from the gas 0.56 eV (77%) too low, the 5 splittings on the surface 0.29 eV (31%) too low and the 3 recombinations 0.28 eV (22%) too high. In rev-vdW-DF2, 29 differences between them of over 0.2 eV (0.87 on average) were 58% off, and 86% had the right sign. So rev-vdW-DF2 missed our pass mark (0.2 eV and 25%, with differences under 50% off and 85% right in sign). RPBE met it. Trends between faces are barely tested. No measured case had a halogen, a precursor or a large ligand, or was on Mo or a silicide.", "A random 162 steps were searched again on PET-MAD alone, about three times as hard and from another seed. In rev-vdW-DF2 its top was over 0.1 eV lower (about 14% of a typical barrier) in 24, and that much higher in 11. Only 10 of the lower ones were converged saddles that lead to the products, and those were at most 0.5 eV lower.", "As a test of the program alone, VASP made r²SCAN+rVV10 single points on the same structures for 1099 steps of smaller fragments without spin. Its barriers differed from our DFT code's by a mean 0.004 eV (0.6% of their mean size), and by at most 0.03."], "outcome": "On the lowest proposed path DFT couldn't converge this step's saddle, so the barrier is only an estimate, which may be too high or too low. The top is no stationary point: DFT relaxed it with its reacting coordinates held where PET-MAD's path was highest, and with springs on any other bond within the adsorbate that was about to part. Its distances from the slab were held too, as a first relaxation slid away from that point or was otherwise unsound. ", "in_rev-vdW-DF2": {"apart": {"Me-amd*": "N to 2 Ru (×2); C to 2 Ru", "SiH3*": "Si to 3 Ru; H to 1 Ru (×2)"}, "at_the_top": {"bonds_to_the_slab_Å": "none, and the nearest contact is 2.07 Å", "own_bonds_Å": {"C1–N5": 1.45, "N5–C6": 1.29, "C6–C7": 1.5, "C6–N11": 1.38, "N11–C12": 1.43, "C12–H15": 1.15, "N11–Si16": 1.79, "Si16–H17": 1.49, "Si16–H18": 1.49, "Si16–H19": 1.5}, "bader_charge_e": 0.06, "bader_charges_e": {"C1": 0.36, "N5": -1.16, "C6": 1.04, "C7": 0.0, "N11": -1.42, "C12": 0.38, "Si16": 2.75}, "work_function_eV": {"clean": 5.2, "with_it": 4.96}, "largest_move_of_a_slab_atom_Å": 0.02, "wavenumbers_cm-1": "34i 7i 28 31 41 45 60 78 106 119 176 222 239 299 333 348 423 529 537 644 670 687 817 889 938 947 959 1000 1044 1068 1101 1111 1132 1230 1285 1299 1349 1367 1381 1392 1409 1425 1442 1452 1630 2106 2174 2187 2394 2732 2894 2939 2956 2991 3012 3039 3055", "structure_Å": "C1 0.00 0.00 5.62; H2 0.98 -0.49 5.72; H3 -0.59 -0.57 4.88; H4 -0.51 -0.07 6.59; N5 0.11 1.39 5.26; C6 0.79 1.81 4.24; C7 1.53 0.99 3.23; H8 1.64 -0.05 3.55; H9 0.92 0.97 2.29; H10 2.51 1.40 2.97; N11 0.76 3.19 4.13; C12 1.37 3.90 3.06; H13 1.36 4.98 3.26; H14 2.39 3.58 2.83; H15 0.76 3.77 2.09; Si16 -0.24 3.87 5.45; H17 -1.68 3.51 5.38; H18 0.34 3.68 6.80; H19 -0.13 5.33 5.12"}}, "notes": ["SiH3N(C(CH3)(NCH3))(CH3)* has no energy, as it relaxed to [CH3][N]1[Si]2[N]([CH3])[C]12[CH3]* + 3 H*."], "doubts": ["Some of these results are doubtful; see the notes after them."], "notes_on_the_results": {"doubts": ["On PET-MAD the molecule broke as it landed in 88 of 112 tries, so it probably also has a faster way to split than this one."]}, "run_times": ["a search for a fragment's poses with the learned potential PET-MAD (75 atoms): 990 s on 16 vCPUs (AMD EPYC).", "a search for a step's saddles with the learned potential PET-MAD (75 atoms): 4,342 s on 16 vCPUs (Intel Xeon).", "rev-vdW-DF2 search for a saddle and its ends in our DFT code, with the learned potential PET-MAD choosing the steps (75 atoms): 4,201 s on 16 vCPUs (Intel Xeon).", "rev-vdW-DF2 relaxation of a slab in our DFT code (56 atoms): 27 s on 16 vCPUs (AMD EPYC).", "rev-vdW-DF2 single point on a slab in our DFT code, with a search for lower electronic states, 3 runs (56 to 75 atoms): 24 to 397 s each on 16 vCPUs (AMD EPYC, Intel Xeon).", "r²SCAN+rVV10 single point on a slab in our DFT code, with a search for lower electronic states, 2 runs (56 to 75 atoms): 128 to 317 s each on 16 vCPUs (AMD EPYC, Intel Xeon).", "optB88-vdW single point on a slab in our DFT code, with a search for lower electronic states, 2 runs (56 to 75 atoms): 43 to 99 s each on 16 vCPUs (AMD EPYC, Intel Xeon).", "RPBE single point on a slab in our DFT code, with a search for lower electronic states, 2 runs (56 to 75 atoms): 32 to 80 s each on 16 vCPUs (AMD EPYC, Intel Xeon).", "searches for saddles and their ends with a learned potential, and not DFT (75 atoms): 28 s on one shared H100.", "rev-vdW-DF2 relaxation of a held top in our DFT code, with the learned potential PET-MAD choosing the steps (75 atoms): 89 s on 16 vCPUs (Intel Xeon).", "rev-vdW-DF2 force constants of an adsorbate by finite differences in our DFT code, 4 runs (75 atoms): 405 to 582 s each on 16 vCPUs (AMD EPYC, Intel Xeon)."]}